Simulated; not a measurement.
{"material": "amorphous SiO₂/largely crystalline HfO₂ with an oxide layer of 75% Ba and 25% Ti", "family": "dipole layers between amorphous silica and largely crystalline hafnia", "design": {"dopant": "Ba", "codopant": "Ti", "share": 25}, "added_cations_1e14_per_cm2": {"Ba": 5.44, "Ti": 1.81}, "method": "Learned potentials made this structure. NEP89 quenched the two films, and PET-MAD relaxed them, and then, with every mass set to 25 u, melted the middle of the stack at 5000 K, held it at 3200 K for 4.5 ps, cooled it to 1400 K in 9 ps and then to 100 K, and relaxed it. r²SCAN at 500 eV (PAW, Γ point, dipole correction) then relaxed it for up to 12 steps, towards 0.12 eV/Å. Atoms tagged 0 stayed where the potentials put them, and those tagged 2 moved as one body. The undoped stacks' and crystalline oxides' values were calculated beforehand in the DFT code, with the same PAW files. A threshold shift is the vacuum step of a blank, which is the same stack with a layer of HfO₂, less this stack's.", "check_against_measurements": "This method missed its check: for six elements, differences between mean shifts were 0.32 V off, where 0.25 was allowed and predicting no change gives 0.44. That supports a large change's direction, and not its size. The other quantities are unchecked. No measured shift was compared for Ba. Measured with Ti alone, in other stacks: about +0.25 V for 1 nm of its oxide (Maeng et al., Applied Physics Letters 96, 082905, 2010).", "limits": "There is no silicon channel, gate metal or fixed charge, and the layer was put at the interface by hand. The potentials have no explicit long-range electrostatics. PET-MAD's energies favour large dipoles more than r²SCAN's do, so it probably exaggerates differences between layers. The slab's free faces can set its gap. The melt's height is fixed by an assumed volume for each oxide, which the added thickness mostly repeats.", "note": "This is one small glass. Its step scatters from glass to glass by 0.6 to 1.2 V, depending on the layer, so only the mean of many is a prediction. A state's shares are as the DFT code divides it among the atoms, and another division would give other shares.", "zero_of_the_shifts": "The blank only adds HfO₂ to HfO₂, which should shift nothing, yet its vacuum step lies 0.26 ± 0.05 V from that of the stack with no layer, for an unknown cause. So the zero of these shifts is unsure by about that much, and those from the blank were mostly more negative than the measured ones.", "threshold_shift_of_all_cells_V": {"mean": -1.033, "standard_error": 0.081, "cells": 127, "mean_from_the_stack_with_no_layer": -0.768}, "r2SCAN": {"vacuum_step_hafnia_less_silica_eV": 1.161, "slab_gap_eV": 3.011, "highest_filled_state_shares": {"Si": 0.0, "O": 0.95, "Hf": 0.05, "Ti": 0.0, "Ba": 0.0}, "lowest_empty_state_shares": {"Si": 0.25, "O": 0.69, "Hf": 0.0, "Ti": 0.03, "Ba": 0.03}, "threshold_shift_V": -2.566, "largest_force_left_eV_per_angstrom": 0.1, "dopants": {"Ba": {"effective_coordination_number": 5.64, "oxygen_bond_angstrom": 2.71, "share_of_its_oxygens_on_Si": 0.32, "share_of_its_oxygens_on_Hf": 0.65}, "Ti": {"effective_coordination_number": 3.84, "oxygen_bond_angstrom": 1.837, "share_of_its_oxygens_on_Si": 0.25, "share_of_its_oxygens_on_Hf": 0.62}}, "Si_O_Si_bridges": 45, "oxygens_on_one_Si": 6, "O_O_bonds": 0}, "structure_from_the_learned_potentials": {"cell_angstrom": [10.5, 10.5, 29.0], "elements": "Si O Si O O Si Si O Si O O O O Si O Si O O O O Si O Si O O Si Si Si O O O O Si O O Si O O O Si O O O Si O Si O O O O O O O Si Si O O O O O O O Si Si Si O Si O O Si O O O Hf O O O Hf Hf O Hf O O O O O O O O O O Hf O O O Hf O O O Hf O O O O O Hf O O O Hf O Hf O Hf Hf O Hf O O O O O Hf Hf O Hf Hf O O O Hf O Hf Hf O O Hf O O O Hf O Hf Hf O O O Ti O Ba O O Ti Ba O Ba O O O Ba Ba Ba", "tags": "000011000110111111111010000111101010110101001101010011001110000000001100122111212212122122211111112122112221221221221211122211112212211221222111111111111111111111", "positions_angstrom": [[4.75, 7.036, 8.399], [2.42, 5.132, 5.653], [0.911, 1.338, 5.918], [9.968, 1.146, 5.149], [8.229, 0.372, 11.83], [7.328, 5.582, 9.148], [4.015, 5.354, 6.03], [6.361, 6.863, 8.609], [9.177, 10.267, 5.582], [10.351, 8.339, 9.67], [6.941, 0.917, 14.108], [8.077, 5.046, 7.751], [1.744, 3.795, 12.216], [4.314, 0.837, 10.778], [6.353, 4.668, 10.071], [0.397, 8.474, 11.242], [2.935, 4.383, 10.005], [10.077, 7.357, 11.982], [4.485, 0.938, 9.177], [2.231, 8.774, 8.977], [1.597, 4.644, 9.151], [4.184, 5.686, 7.639], [3.095, 8.544, 10.325], [8.884, 2.545, 7.863], [4.571, 6.675, 5.242], [6.017, 2.934, 6.005], [1.333, 4.062, 6.246], [6.764, 0.304, 12.673], [1.968, 8.079, 11.41], [7.008, 4.106, 12.635], [3.753, 9.822, 11.042], [9.097, 10.41, 7.222], [0.255, 3.665, 11.579], [2.568, 8.235, 5.262], [6.404, 9.206, 12.58], [8.727, 3.839, 6.89], [0.172, 10.009, 11.736], [7.058, 0.943, 9.396], [7.56, 3.459, 5.801], [8.989, 6.166, 11.805], [10.188, 4.301, 6.253], [5.568, 1.019, 11.771], [1.618, 2.688, 5.412], [0.97, 7.788, 8.614], [1.268, 6.228, 8.899], [9.686, 0.754, 11.269], [4.386, 8.223, 7.338], [9.74, 4.765, 12.147], [6.209, 0.022, 7.257], [10.209, 2.153, 11.856], [0.701, 8.116, 7.08], [10.209, 9.089, 5.061], [0.368, 3.949, 9.969], [3.104, 3.508, 11.367], [6.171, 10.5, 5.627], [0.667, 1.459, 7.517], [8.418, 6.219, 10.222], [4.517, 3.911, 11.951], [4.207, 7.453, 9.869], [5.818, 1.536, 5.166], [7.659, 10.104, 5.052], [1.819, 3.884, 7.768], [4.148, 8.184, 5.716], [5.887, 1.155, 8.367], [1.2, 8.951, 5.776], [4.926, 4.071, 5.613], [9.696, 1.158, 8.108], [5.078, 9.391, 5.126], [1.301, 2.096, 14.817], [5.885, 4.757, 11.693], [1.77, 10.483, 5.787], [5.759, 2.565, 7.576], [7.045, 7.42, 20.326], [4.298, 2.474, 23.524], [0.297, 9.478, 21.936], [4.486, 4.406, 19.522], [1.131, 9.522, 17.872], [3.92, 8.937, 20.272], [6.964, 7.724, 22.421], [3.272, 4.282, 16.219], [4.3, 5.973, 23.523], [3.154, 0.725, 23.946], [1.792, 0.63, 20.192], [5.597, 7.723, 23.894], [3.428, 0.868, 16.13], [0.3, 5.976, 21.935], [5.548, 9.477, 21.937], [9.67, 6.885, 16.59], [0.345, 4.224, 23.89], [8.074, 2.474, 22.132], [8.076, 5.975, 22.13], [2.862, 0.518, 17.94], [2.379, 7.066, 16.274], [6.691, 7.099, 14.979], [4.107, 1.669, 18.88], [5.841, 5.863, 19.476], [6.806, 0.983, 20.269], [5.137, 6.372, 17.503], [8.404, 4.224, 23.943], [8.878, 6.354, 20.063], [5.545, 2.476, 21.937], [3.156, 7.725, 23.945], [1.508, 2.146, 17.834], [9.517, 8.118, 19.532], [0.294, 2.473, 21.933], [9.549, 2.473, 23.52], [3.153, 4.225, 23.948], [4.381, 7.17, 19.997], [5.595, 4.223, 23.893], [9.552, 9.473, 23.524], [0.484, 9.356, 14.99], [9.549, 5.973, 23.521], [0.348, 0.725, 23.893], [8.102, 1.438, 18.779], [1.713, 4.225, 22.42], [2.826, 9.475, 22.133], [0.726, 8.107, 16.421], [5.548, 5.974, 21.936], [9.751, 0.714, 19.804], [8.105, 0.248, 17.257], [9.457, 2.983, 18.491], [8.406, 0.726, 23.948], [4.3, 9.475, 23.522], [6.963, 0.724, 22.422], [6.641, 2.696, 18.177], [0.361, 9.52, 19.777], [7.267, 5.159, 14.372], [10.269, 5.47, 19.022], [2.823, 2.475, 22.135], [2.827, 5.973, 22.134], [5.471, 2.697, 19.795], [5.596, 0.726, 23.895], [1.712, 0.724, 22.418], [4.177, 6.102, 15.834], [8.203, 4.129, 15.734], [8.075, 9.475, 22.14], [1.714, 7.724, 22.419], [4.065, 9.486, 18.463], [8.406, 7.722, 23.947], [0.347, 7.726, 23.892], [6.962, 4.224, 22.419], [6.971, 4.332, 20.385], [9.347, 4.924, 17.306], [0.584, 2.41, 19.651], [0.504, 4.294, 16.4], [7.761, 5.876, 18.408], [3.13, 1.872, 11.205], [5.85, 7.602, 13.416], [1.948, 8.182, 20.29], [2.372, 5.785, 18.888], [9.773, 0.702, 9.652], [4.281, 7.673, 14.231], [1.81, 3.114, 16.177], [5.5, 2.414, 15.961], [5.55, 6.302, 12.087], [2.537, 10.369, 14.003], [7.96, 6.541, 12.937], [5.416, 4.802, 14.83], [1.578, 3.928, 20.354], [9.389, 1.173, 15.239], [7.558, 9.124, 9.677], [7.277, 8.275, 17.329]]}, "structure_after_r2SCAN": {"cell_angstrom": [10.5, 10.5, 29.0], "elements": "Si O Si O O Si Si O Si O O O O Si O Si O O O O Si O Si O O Si Si Si O O O O Si O O Si O O O Si O O O Si O Si O O O O O O O Si Si O O O O O O O Si Si Si O Si O O Si O O O Hf O O O Hf Hf O Hf O O O O O O O O O O Hf O O O Hf O O O Hf O O O O O Hf O O O Hf O Hf O Hf Hf O Hf O O O O O Hf Hf O Hf Hf O O O Hf O Hf Hf O O Hf O O O Hf O Hf Hf O O O Ti O Ba O O Ti Ba O Ba O O O Ba Ba Ba", "tags": "000011000110111111111010000111101010110101001101010011001110000000001100122111212212122122211111112122112221221221221211122211112212211221222111111111111111111111", "positions_angstrom": [[4.75, 7.036, 8.399], [2.42, 5.132, 5.653], [0.911, 1.338, 5.918], [9.968, 1.146, 5.149], [8.21, 0.329, 11.795], [7.312, 5.561, 9.139], [4.015, 5.354, 6.03], [6.361, 6.863, 8.609], [9.177, 10.267, 5.582], [10.337, 8.355, 9.637], [6.88, 0.766, 14.058], [8.077, 5.046, 7.751], [1.751, 3.768, 12.195], [4.27, 0.798, 10.749], [6.335, 4.584, 9.968], [0.342, 8.51, 11.228], [2.93, 4.404, 10.001], [9.912, 7.48, 11.954], [4.488, 0.866, 9.146], [2.23, 8.77, 8.961], [1.59, 4.645, 9.154], [4.184, 5.686, 7.639], [3.055, 8.508, 10.326], [8.884, 2.545, 7.863], [4.571, 6.675, 5.242], [6.017, 2.934, 6.005], [1.333, 4.062, 6.246], [6.72, 0.2, 12.612], [1.895, 8.026, 11.373], [7.062, 4.049, 12.497], [3.686, 9.794, 11.031], [9.097, 10.41, 7.222], [0.25, 3.685, 11.579], [2.568, 8.235, 5.262], [6.377, 9.107, 12.423], [8.727, 3.839, 6.89], [0.188, 10.058, 11.693], [7.074, 0.961, 9.376], [7.56, 3.459, 5.801], [8.945, 6.182, 11.811], [10.188, 4.301, 6.253], [5.533, 0.958, 11.725], [1.618, 2.688, 5.412], [0.97, 7.788, 8.614], [1.259, 6.224, 8.872], [9.659, 0.783, 11.262], [4.386, 8.223, 7.338], [9.82, 4.857, 12.142], [6.209, 0.022, 7.257], [10.11, 2.211, 11.828], [0.701, 8.116, 7.08], [10.209, 9.089, 5.061], [0.365, 3.949, 9.959], [3.098, 3.469, 11.331], [6.171, 10.5, 5.627], [0.667, 1.459, 7.517], [8.388, 6.191, 10.217], [4.545, 3.798, 11.871], [4.169, 7.426, 9.855], [5.818, 1.536, 5.166], [7.659, 10.104, 5.052], [1.819, 3.884, 7.768], [4.148, 8.184, 5.716], [5.887, 1.155, 8.367], [1.2, 8.951, 5.776], [4.926, 4.071, 5.613], [9.696, 1.158, 8.108], [5.078, 9.391, 5.126], [1.298, 1.73, 14.538], [5.894, 4.671, 11.602], [1.77, 10.483, 5.787], [5.759, 2.565, 7.576], [6.91, 6.978, 20.076], [4.11, 2.027, 23.281], [0.11, 9.031, 21.693], [4.327, 3.964, 19.234], [0.94, 9.139, 17.63], [3.715, 8.518, 20.037], [6.776, 7.277, 22.178], [3.106, 4.006, 15.936], [4.113, 5.526, 23.28], [2.967, 0.278, 23.703], [1.602, 0.186, 19.942], [5.409, 7.276, 23.65], [3.368, 0.576, 15.989], [0.112, 5.529, 21.692], [5.361, 9.03, 21.694], [9.466, 6.424, 16.245], [0.157, 3.777, 23.647], [7.886, 2.027, 21.889], [7.889, 5.528, 21.887], [2.703, 0.116, 17.746], [2.182, 6.774, 16.011], [6.529, 6.969, 14.904], [3.872, 1.191, 18.84], [5.673, 5.416, 19.257], [6.636, 0.523, 20.023], [4.94, 5.978, 17.278], [8.217, 3.778, 23.7], [8.732, 5.928, 19.838], [5.358, 2.029, 21.694], [2.968, 7.278, 23.702], [1.348, 1.739, 17.577], [9.326, 7.7, 19.217], [0.107, 2.026, 21.69], [9.362, 2.026, 23.277], [2.966, 3.778, 23.705], [4.244, 6.772, 19.781], [5.408, 3.776, 23.65], [9.365, 9.027, 23.281], [0.344, 8.994, 14.77], [9.361, 5.526, 23.278], [0.16, 0.279, 23.65], [7.942, 1.032, 18.57], [1.525, 3.778, 22.177], [2.638, 9.028, 21.89], [0.49, 7.734, 16.192], [5.361, 5.527, 21.693], [9.573, 0.298, 19.588], [8.033, -0.161, 17.062], [9.296, 2.581, 18.257], [8.219, 0.28, 23.705], [4.112, 9.028, 23.279], [6.775, 0.278, 22.179], [6.444, 2.232, 17.946], [0.167, 9.094, 19.544], [7.177, 5.041, 14.305], [10.14, 5.122, 18.742], [2.636, 2.029, 21.892], [2.639, 5.527, 21.89], [5.298, 2.253, 19.587], [5.408, 0.279, 23.652], [1.525, 0.277, 22.175], [3.981, 5.836, 15.615], [7.949, 3.783, 15.56], [7.887, 9.028, 21.897], [1.527, 7.278, 22.176], [3.878, 9.038, 18.213], [8.218, 7.275, 23.704], [0.159, 7.279, 23.649], [6.774, 3.778, 22.176], [6.793, 3.877, 20.139], [9.195, 4.528, 17.084], [0.422, 1.976, 19.422], [0.284, 3.776, 16.091], [7.606, 5.425, 18.189], [3.085, 1.85, 11.093], [5.787, 7.485, 13.32], [1.754, 7.747, 20.03], [2.234, 5.377, 18.688], [9.766, 0.714, 9.644], [4.164, 7.532, 14.014], [1.71, 2.727, 15.938], [5.368, 2.248, 15.729], [5.541, 6.216, 11.932], [2.512, 9.937, 13.954], [7.892, 6.49, 12.93], [5.296, 4.672, 14.542], [1.387, 3.507, 20.099], [9.338, 0.958, 15.184], [7.548, 9.096, 9.732], [7.06, 7.974, 17.334]]}, "run_times": ["melt and quench of 2 cells with the learned potential PET-MAD, 64 runs (162 atoms): 2,388 to 5,431 s each on 4 vCPUs (AMD EPYC, Intel Xeon).", "r²SCAN relaxation, 127 runs (162 atoms): 102 to 823 s each on 16 vCPUs (AMD EPYC, Intel Xeon).", "HSE06 single point, 4 runs (162 atoms): 502 to 1,070 s each on 16 vCPUs (AMD EPYC, Intel Xeon)."]}